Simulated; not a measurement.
{"formula": "Ti4Nb4Rh", "space_group": "I4/mmm", "property": "relaxed structure and formation energy", "method": {"name": "r²SCAN", "program": "dft", "known_error": "On alloys and other crystals with few anions or none in our tests, it missed measured formation enthalpies by 0.05 eV per atom and volumes by 1.5% on average. Its competing phases and elements may have used any of our builds. Put on one zero, their energies agreed within 0.13 meV per atom in nine of ten, but about one magnetic run in fifty ended in another state."}, "notes": ["A learned potential took the relaxation's first steps, and DFT finished it. No distortion of lower symmetry was looked for, except any that an order of spins or orbitals brings, so the crystal may be unstable against one.", "The hull is built from a list of measured and predicted phases of these elements, in the same method. Most of those were relaxed by a learned potential and then loosely by DFT, which in a few left the potential's cell as it was.", "In our tests the cohesive energies of 22 transition metals missed by 0.4 eV per atom on average, and a compound carries its elements' errors in proportion.", "The states at the Fermi level are averaged over about 0.1 eV.", "The formation energy is relative to ω-Ti (lower in r²SCAN than its usual form), bcc Nb and fcc Rh.", "Our list of phases has no other structure of this formula, so none was compared."], "caution": "Some of these results are doubtful; see the notes after them.", "structure": {"cell": {"a": 9.726, "c": 3.203}, "sites": [["Ti", "8h", 0.3412, 0.3412, 0], ["Nb", "8i", 0.3337, 0, 0], ["Rh", "2a", 0, 0, 0]], "relaxed_in": "r²SCAN", "before_relaxation": {"source": "a calculated one from the Alexandria database", "space_group": "I4/mmm", "cell": {"a": 9.727, "c": 3.239}, "sites": [["Ti", "8h", 0.3408, 0.3408, 0], ["Nb", "8i", 0.3325, 0, 0], ["Rh", "2a", 0, 0, 0]]}}, "values": {"formation_energy_eV_per_atom": -0.182, "energy_above_hull_meV_per_atom": 40, "cohesive_energy_eV_per_atom": 5.73, "band_gap_eV": 0.0, "states_at_fermi_level_per_eV_per_atom": 1.47, "unenhanced_sommerfeld_coefficient_mJ_per_K2_per_mol_of_atoms": 3.46, "density_g_per_cm3": 7.3, "volume_Å3_per_atom": 16.83, "magnetic_order": "none", "dimensions_of_bonding": 3, "is_polar": false, "nearest_neighbours_Å": {"Ti–Rh": 2.71, "Nb–Nb": 2.79}, "neighbours": {"Ti": "2 Rh at 2.71 Å, 6 Nb (4 at 2.80 and 2 at 3.32 Å) and 6 Ti (2 at 2.98, 2 at 3.09 and 2 at 3.20 Å)", "Nb": "7 Nb (4 at 2.79, 2 at 3.20 and 1 at 3.24 Å), 6 Ti (4 at 2.80 and 2 at 3.32 Å) and 1 Rh at 3.25 Å", "Rh": "8 Ti at 2.71 Å, 2 Rh at 3.20 Å and 4 Nb at 3.25 Å"}, "lowest_mixture_of_other_formulas": [{"formula": "Nb", "share_of_atoms": 0.444}, {"formula": "Ti2Rh", "space_group": "I4/mmm", "share_of_atoms": 0.333, "formation_energy_eV_per_atom": -0.667, "structure_is_from": "the Materials Project"}, {"formula": "Ti", "share_of_atoms": 0.222}], "energy_above_that_mixture_meV_per_atom": 40}, "notes_on_the_results": {"notes": ["In a separate calculation of its elastic constants at 0 K, a strain lowered the structure's energy, so it came out mechanically unstable. These values are for it undistorted.", "No lower state came from starting with parallel or opposed spins."]}, "run_times": {"relaxation_and_ground_state": ["The learned potential PET-MAD, first guess at the structure, which DFT may not use (9 atoms): 13 s on 4 vCPUs (AMD EPYC).", "r²SCAN single point, 12 runs (9 atoms): from 10 s (375 k-points, light settings) to 43 s (375 k-points, spin-polarised, light settings) on 4 vCPUs (AMD EPYC), summing to 4.3 min.", "r²SCAN single point, 6 runs (spin-polarised, light settings): from 11 s to 23 s (both of those: 18 atoms, 160 k-points) on 16 vCPUs (AMD EPYC), summing to 1.7 min.", "r²SCAN relaxation (9 atoms, 375 k-points, 5 steps): 8 s on 16 vCPUs (AMD EPYC).", "r²SCAN single point with band energies (9 atoms, 375 k-points, bands at 150 k-points): 11 s on 16 vCPUs (AMD EPYC).", "Together these used 50 vCPU-minutes."]}}